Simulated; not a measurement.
{"formula": "Mo3OsBe8", "space_group": "P3m1", "property": "relaxed structure and formation energy", "method": {"name": "r²SCAN", "program": "dft", "known_error": "On alloys and other crystals with few anions or none in our tests, it missed measured formation enthalpies by 0.05 eV per atom and volumes by 1.5% on average. Its competing phases and elements may have used any of our builds. Put on one zero, their energies agreed within 0.13 meV per atom in nine of ten, but about one magnetic run in fifty ended in another state."}, "notes": ["A learned potential took the relaxation's first steps, and DFT finished it. No distortion of lower symmetry was looked for, except any that an order of spins or orbitals brings, so the crystal may be unstable against one.", "The values with spin–orbit coupling rest on a further run, with no atom moved. All the others leave it out.", "The hull is built from a list of measured and predicted phases of these elements, in the same method. Most of those were relaxed by a learned potential and then loosely by DFT, which in a few left the potential's cell as it was.", "In our tests the cohesive energies of 22 transition metals missed by 0.4 eV per atom on average, and a compound carries its elements' errors in proportion.", "The states at the Fermi level are averaged over about 0.1 eV.", "A label such as Mo1 counts that element's sites, in the structure's order.", "The formation energy is relative to bcc Mo, hcp Os and hcp Be.", "Our list of phases has no other structure of this formula, so none was compared."], "values": {"formation_energy_eV_per_atom": -0.363, "energy_above_hull_meV_per_atom": 0, "cohesive_energy_eV_per_atom": 4.98, "band_gap_eV": 0.0, "states_at_fermi_level_per_eV_per_atom": 0.26, "unenhanced_sommerfeld_coefficient_mJ_per_K2_per_mol_of_atoms": 0.62, "density_g_per_cm3": 7.55, "volume_Å3_per_atom": 10.09, "magnetic_order": "none", "formation_energy_with_spin_orbit_eV_per_atom": -0.363, "band_gap_with_spin_orbit_eV": 0.0, "states_at_fermi_level_with_spin_orbit_per_eV_per_atom": 0.27, "dimensions_of_bonding": 3, "is_polar": true, "nearest_neighbours_Å": {"Be–Be": 2.17, "Mo–Be": 2.55, "Os–Be": 2.57}, "neighbours": {"Mo1": "12 Be (3 at 2.55 and 9 at 2.58 Å), 1 Mo at 2.70 Å and 3 Os at 2.70 Å", "Mo2": "12 Be (9 at 2.59 and 3 at 2.61 Å) and 4 Mo at 2.70 Å", "Mo3": "12 Be (3 at 2.58, 6 at 2.59 and 3 at 2.60 Å), 1 Os at 2.69 Å and 3 Mo at 2.70 Å", "Os": "12 Be (9 at 2.57 and 3 at 2.58 Å) and 4 Mo (1 at 2.69 and 3 at 2.70 Å)", "Be1": "6 Be (3 at 2.22 and 3 at 2.25 Å) and 6 Mo (3 at 2.58 and 3 at 2.59 Å) [icosahedron]", "Be2": "6 Be at 2.20 Å, 3 Mo at 2.58 Å and 3 Os at 2.58 Å [icosahedron]", "Be3": "6 Be at 2.17 to 2.25 Å, 1 Os at 2.57 Å and 5 Mo (2 at 2.58, 2 at 2.59 and 1 at 2.60 Å) [icosahedron]", "Be4": "6 Be at 2.17 to 2.24 Å, 4 Mo (1 at 2.55, 2 at 2.59 and 1 at 2.61 Å) and 2 Os at 2.57 Å [icosahedron]"}, "lowest_mixture_of_other_formulas": [{"formula": "MoBe2", "space_group": "P6_3/mmc", "share_of_atoms": 0.5, "formation_energy_eV_per_atom": -0.334, "structure_is_from": "the Materials Project"}, {"formula": "MoOsBe4", "space_group": "P-3m1", "share_of_atoms": 0.5, "formation_energy_eV_per_atom": -0.349, "structure_is_by_analogy": true}], "energy_above_that_mixture_meV_per_atom": -22}, "structure": {"cell": {"a": 4.402, "c": 7.215}, "sites": [["Mo", "1a", 0, 0, 0], ["Mo", "1a", 0, 0, 0.3739], ["Mo", "1b", "1/3", "2/3", 0.5015], ["Os", "1b", "1/3", "2/3", 0.8738], ["Be", "1c", "2/3", "1/3", 0.4417], ["Be", "1c", "2/3", "1/3", 0.9385], ["Be", "3d", 0.4974, 0.5026, 0.1856], ["Be", "3d", 0.836, 0.164, 0.6912]], "relaxed_in": "r²SCAN", "before_relaxation": {"source": "a guess, made by putting other elements into another crystal's structure, and relaxing or resizing it with learned potentials", "space_group": "P3m1", "cell": {"a": 4.406, "c": 7.195}, "sites": [["Mo", "1a", 0, 0, 0], ["Mo", "1a", 0, 0, 0.3725], ["Mo", "1b", "1/3", "2/3", 0.4984], ["Os", "1b", "1/3", "2/3", 0.8758], ["Be", "1c", "2/3", "1/3", 0.4421], ["Be", "1c", "2/3", "1/3", 0.9382], ["Be", "3d", 0.4973, 0.5027, 0.185], ["Be", "3d", 0.836, 0.164, 0.6903]]}}, "notes_on_the_results": {"notes": ["The relaxed crystal is itself among the listed phases, one built by analogy with a form of Fe₃OsBe₈.", "No lower state came from starting with parallel or opposed spins."]}, "run_times": {"relaxation_and_ground_state": ["The learned potential PET-MAD, first guess at the structure, which DFT may not use (12 atoms): 16 s on 4 vCPUs (AMD EPYC).", "r²SCAN single point, 9 runs (12 atoms): from 5 s (320 k-points, light settings) to 9 s (847 k-points) on 4 vCPUs (AMD EPYC), summing to 64 s.", "r²SCAN single point, 4 runs (24 atoms, spin-polarised, light settings): from 5 s (192 k-points) to 15 s (256 k-points) on 16 vCPUs (AMD EPYC), summing to 37 s.", "r²SCAN relaxation, 2 runs (12 atoms): 5 s (450 k-points, 6 steps) and 6 s (847 k-points, 4 steps) on 16 vCPUs (AMD EPYC).", "r²SCAN single point with band energies (12 atoms, 450 k-points, bands at 237 k-points): 5 s on 16 vCPUs (AMD EPYC).", "r²SCAN single point with density of states (12 atoms, 196 k-points, 1,568-point k-mesh for the density of states): 4 s on 16 vCPUs (AMD EPYC).", "r²SCAN+SOC single point with density of states (12 atoms, 196 k-points, 1,568-point k-mesh for the density of states): 11 s on 16 vCPUs (AMD EPYC).", "Together these used 23 vCPU-minutes."]}}